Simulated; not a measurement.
{"formula": "CaY4Rh5", "space_group": "P4/mmm", "property": "optical response and colour of a metal", "method": {"name": "r²SCAN", "program": "dft", "known_error": "In our tests on 21 metals, its reflectance near 633 nm missed the measured one by 4 percentage points in the median, but by 19 to 28 in copper, TiN and AuAl₂, and in an earlier test by 38 in VN."}, "notes": ["The spectrum is that of independent particles, without local fields or spin–orbit coupling. The free electrons' damping isn't calculated, but taken as 0.1 eV. The transitions between bands are smeared by 0.1 eV, and their lifetimes, which would smooth peaks and dips, are left out.", "A reflectance is a flat surface's at normal incidence, and the colour is that of its mirror reflection in daylight. They and ε are means over polarisations. The film is free-standing and has that mean ε, and the sunlight is AM1.5G. The sphere is far smaller than the wavelength, and a value for a range is a mean over photon energy. The dip is the lowest clear local minimum from 390 to 750 nm, and its place is only rough.", "The lowest plasmon is taken as the first energy at which ε₁ rises through zero with an ε₂ under 2, or under 5 if that zero is sharp. The strongest peak of energy loss can lie far higher. Over 8 eV ε₁ often grazes zero, so the plasmon can be many eV wide, and another zero could have counted. Its energy hasn't been tested against measurement."], "values": {"unscreened_plasma_energy_of_free_electrons_eV": 4.74, "least_unscreened_plasma_energy_over_polarisations_eV": 4.54, "polarisation_of_plasmon_and_onset": "along c", "lowest_plasmon_eV": 11.23, "interband_onset_eV": null, "reflectance_percent": {"450 nm": 33, "550 nm": 45, "633 nm": 56, "650 nm": 59}, "permittivity_at_633_nm": {"ε1": -5.3, "ε2": 8.9}, "dip_in_reflectance": {"wavelength_nm": 450, "reflectance_percent": 33}, "interband_ε2": {"0.5 eV": 61, "0.75 eV": 38, "1 eV": 31, "1.25 eV": 19, "1.5 eV": 14, "2 eV": 8.4, "3 eV": 8.3, "5 eV": 9.4}, "plasmonic_quality_−ε1/ε2_at_633_nm": 0.6, "colour_CIELAB": {"L*": 73, "a*": 5, "b*": 15, "C*": 16}, "sunlight_absorbed_by_an_opaque_piece_percent": 39, "daylight_through_a_10_nm_film_percent": 46, "width_of_hyperbolic_range_eV": 0.0, "absorption_of_a_small_sphere_in_water_um2_per_um3": {"400 to 700 nm": 26, "700 to 1350 nm": 6.0}, "mean_interband_ε2_from_800_to_2500_nm": 30}, "structure": {"cell": {"a": 3.415, "c": 17.083}, "sites": [["Ca", "1a", 0, 0, 0], ["Y", "2g", 0, 0, 0.199], ["Y", "2g", 0, 0, 0.3997], ["Rh", "1d", 0.5, 0.5, 0.5], ["Rh", "2h", 0.5, 0.5, 0.108], ["Rh", "2h", 0.5, 0.5, 0.3017]], "relaxed_in": "r²SCAN", "starting_structure": "a calculated one from the Alexandria database"}, "ground_state": {"method": "r²SCAN", "program": "dft", "energy_above_hull_meV_per_atom": 3, "magnetic_order": "none"}, "notes_on_the_results": {"notes": ["The free electrons' plasma energy is 4.74 eV (4.5 across c and 5.1 along c). The plasmon is given for light polarised along c, where the crystal conducts best. That polarisation's ε₁ first rises through zero at 2.53 eV, but with an ε₂ of 7.0 that is too damped to count as a plasmon. The lowest zero that is sharp, or has little loss, is the plasmon at 11.23 eV.", "Up to 8 eV, the mean ε₂ of the transitions between bands has a local peak of 11 at 4.6 eV. For light polarised along c, the ε₂ of the transitions between bands is already over 1 at 0.3 eV, the lowest energy that is looked at, so no onset is given. A clear window, in which it stays under 1 just above the plasmon, is looked for only where the plasmon lies under 5 eV.", "Between 0.5 and 5 eV, a small sphere of it in water absorbs with its most prominent peak at 2.48 eV, where its cross-section for each volume is 30 μm² per μm³ and ε is −0.43 + 7.3i. By 5 eV that cross-section has risen further, to 53. The sphere's plasmon needs ε₁ near −3.5 and a small ε₂.", "From 4.74 eV to 4.92 eV, ε₁ is negative for one polarisation and positive for another. But to count as hyperbolic it has to be larger in size than ε₂ in both, and no such range is 0.05 eV wide. Within that stretch it comes nearest at 4.78 eV, where ε is −0.49 + 11i across c and 0.37 + 9.9i along c."]}, "run_times": {"this_property": ["r²SCAN single point with independent-particle optics (10 atoms, 324 k-points, 162-point k-mesh for the optics, 178 bands, k·p interpolation between the k-points): 2.1 min on 4 vCPUs (AMD EPYC)."]}}